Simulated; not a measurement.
{"material": "amorphous B₄₁Zn₃₀Si₂₉ oxide", "family": "silicate glasses and oxynitrides", "design": {"base": "B", "second": "Zn", "second_percent": 30, "third": "Si", "third_percent": 29, "fourth": null, "fourth_percent": 0, "nitrogen": 0}, "nominal_atomic_percent": {"B": 16.43, "O": 59.92, "Si": 11.62, "Zn": 12.02}, "method": "One cell of this glass, which learned potentials quenched from the melt and DFT then relaxed. One cell's values scatter about the glass's. Springs kept the hot anions from pairing. So fast a quench leaves more disorder than a real glass has, and the composition may really crystallise or unmix. VASP then calculated the cells in r²SCAN+rVV10 at one k-point, without spin. A cell counts as relaxed if no force is over 0.15 eV/Å. A learned potential proposes how the ions follow a strain or a field, and directions in which it slides are pinned. That can leave one cell's modulus a fifth too high. The moduli are Voigt's averages, an upper bound. Neighbours are counted within 1.32 times the cation's usual distance to its three nearest anions, and their means are over the cations. The mean bond length averages each kind of bond's median. The formation energy is from the elements' crystals and molecules, whose runs had their own cutoff and k-meshes, with no correction. The electrons' responses are plain r²SCAN's. The spectrum is of independent electrons on a finer mesh, with the empty bands raised by HSE06's shift. Tauc's line is fitted where α is 30,000 to 200,000 per cm, and no gap is given where it ends well below the cells' lowest transitions. The index is at 633 nm, from ε∞ in a finite field, with that spectrum's dispersion.", "check_against_measurements": {"summary": "Against measurements on dense films and bulk glasses of oxides and oxynitrides, this method's mean error, and its root-mean-square error in a change, were: density 1% low and 5% (45 cases); Young's modulus 18% low and 21% (29 cases); index 1% high and 3% (34 cases); dielectric constant κ 3% low and 37% (76 cases); Tauc gap 13% low and 23% (31 cases, and 1 with no value). Over amorphous materials of all sorts, they were 1% high and 2% for 50 bond lengths, and 1% high and 13% for 53 coordination numbers. No formation energy or thermal conductivity was compared.", "properties": {"density": {"bar": "met", "least_change_taken_as_resolved": "12%"}, "Young's modulus": {"bar": "missed, with an error in a change of 21% (23% among films), against a bar of 11% and 64% for predicting no change", "least_change_taken_as_resolved": "26%"}, "refractive index": {"bar": "missed, with an error in a change of 4.1% among films, against a bar of 3.5% and 19% for predicting no change", "least_change_taken_as_resolved": "7%"}, "dielectric constant κ": {"bar": "missed, with an error in a change of 37% (45% among films), against a bar of 15% and 90% for predicting no change", "least_change_taken_as_resolved": "57%"}, "Tauc gap": {"bar": "missed, with an error in a change of 23%, against a bar of 9% and 39% for predicting no change", "least_change_taken_as_resolved": "26%"}, "mean bond length": {"bar": "missed, with an error in a change of 2.7% among films, against a bar of 2% and 22% for predicting no change", "least_change_taken_as_resolved": "4%"}, "mean coordination number": {"bar": "missed, with an error in a change of 13% (15% among films), against a bar of 10% and 69% for predicting no change", "least_change_taken_as_resolved": "17%"}}}, "atoms_in_the_cell": {"B": 16, "O": 59, "Si": 12, "Zn": 11}, "density_g_per_cm3": 3.032, "youngs_modulus_gpa": 60.986, "mean_coordination": 3.667, "mean_bond_length_angstrom": 1.653, "formation_energy_ev_per_atom": -2.465, "static_dielectric_constant": 5.773, "refractive_index": 1.607, "tauc_gap_ev": 5.012, "bulk_modulus_gpa": 44.759, "shear_modulus_gpa": 23.955, "electronic_dielectric_constant": 2.543, "hse06_gap_between_levels_at_gamma_ev": 5.115, "failures": [], "structure_from_the_learned_potential": {"cubic_cell_side_angstrom": 10.619, "positions_angstrom": {"B": [[8.595, 8.727, 4.988], [7.215, 1.602, 3.908], [2.809, 3.949, 1.099], [2.101, 10.533, 3.814], [4.561, 0.464, 10.497], [5.929, 1.139, 1.982], [5.68, 7.62, 1.633], [6.863, 2.272, 6.212], [2.905, 5.366, 3.085], [10.414, 4.385, 2.895], [6.296, 5.658, 3.101], [2.653, 8.445, 7.36], [4.659, 5.19, 4.871], [5.183, 8.802, 5.662], [7.535, 4.613, 7.069], [0.18, 5.623, 5.166]], "O": [[5.971, 10.603, 2.722], [2.198, 4.969, 7.265], [4.713, 9.034, 4.416], [7.699, 4.491, 8.404], [8.39, 1.021, 3.947], [9.106, 7.344, 10.302], [3.348, 10.607, 2.89], [0.279, 8.985, 9.435], [8.322, 8.325, 6.281], [5.011, 9.637, 6.716], [0.306, 6.265, 8.639], [5.25, 10.556, 9.454], [5.189, 1.267, 0.865], [5.847, 4.573, 10.265], [0.526, 6.938, 5.095], [7.532, 5.375, 2.622], [8.07, 10.389, 9.251], [5.808, 7.595, 5.853], [7.714, 8.655, 3.976], [2.241, 2.811, 0.641], [10.565, 5.259, 1.831], [6.695, 2.134, 2.606], [9.036, 1.863, 8.058], [2.896, 4.145, 2.46], [6.691, 7.756, 8.322], [10.388, 5.075, 6.358], [0.275, 4.751, 4.12], [4.654, 5.131, 6.238], [4.059, 3.198, 8.887], [3.461, 5.488, 4.308], [1.793, 9.141, 4.041], [1.786, 9.378, 6.834], [7.387, 3.507, 6.264], [3.183, 0.387, 10.579], [9.778, 3.208, 2.698], [6.418, 1.802, 5.011], [3.117, 8.626, 8.642], [1.075, 7.062, 0.339], [4.24, 5.893, 8.645], [3.335, 4.879, 0.251], [7.55, 5.842, 6.516], [6.648, 1.431, 7.349], [5.479, 6.603, 2.531], [0.551, 1.214, 6.78], [10.616, 7.763, 2.67], [3.075, 7.335, 6.674], [5.804, 4.949, 4.171], [8.316, 4.319, 0.306], [2.251, 6.442, 2.581], [7.136, 2.264, 9.786], [0.454, 3.486, 8.358], [9.201, 0.155, 1.412], [0.623, 1.108, 9.427], [9.881, 9.207, 4.745], [6.723, 7.668, 0.768], [4.739, 8.639, 1.701], [2.915, 0.963, 7.707], [1.151, 0.643, 2.98], [2.441, 0.612, 5.038]], "Si": [[0.649, 4.984, 7.707], [4.35, 4.584, 9.627], [4.631, 9.647, 2.967], [3.54, 5.851, 7.18], [0.022, 7.408, 9.776], [1.935, 0.379, 6.522], [0.832, 6.637, 1.855], [7.246, 3.891, 9.823], [0.011, 1.918, 8.135], [7.693, 1.224, 8.68], [0.462, 8.287, 4.167], [7.11, 7.374, 6.79]], "Zn": [[10.016, 1.273, 2.882], [5.035, 8.717, 8.543], [9.848, 10.421, 10.317], [8.001, 3.548, 2.049], [1.967, 9.996, 9.384], [2.517, 2.215, 9.382], [2.346, 1.187, 1.625], [7.612, 8.559, 9.83], [4.791, 0.749, 7.605], [8.294, 9.782, 2.656], [8.133, 6.207, 0.938]]}}, "structure_relaxed_by_dft": {"cubic_cell_side_angstrom": 10.598, "positions_angstrom": {"B": [[8.582, 8.704, 4.989], [7.186, 1.592, 3.908], [2.792, 3.964, 1.1], [2.105, 10.519, 3.798], [4.549, 0.468, 10.469], [5.92, 1.133, 1.967], [5.665, 7.591, 1.632], [6.841, 2.26, 6.2], [2.907, 5.379, 3.091], [10.412, 4.37, 2.87], [6.298, 5.629, 3.102], [2.643, 8.427, 7.336], [4.66, 5.171, 4.874], [5.163, 8.764, 5.647], [7.531, 4.592, 7.039], [0.189, 5.604, 5.146]], "O": [[5.97, 10.562, 2.695], [2.196, 4.956, 7.27], [4.699, 9.005, 4.399], [7.668, 4.468, 8.379], [8.366, 1.02, 3.96], [9.099, 7.334, 10.299], [3.349, 10.596, 2.872], [0.263, 8.983, 9.391], [8.302, 8.319, 6.286], [4.987, 9.597, 6.706], [0.3, 6.258, 8.624], [5.241, 10.524, 9.431], [5.175, 1.268, 0.857], [5.846, 4.585, 10.268], [0.537, 6.92, 5.073], [7.542, 5.354, 2.63], [8.039, 10.363, 9.243], [5.796, 7.557, 5.839], [7.706, 8.607, 3.97], [2.212, 2.833, 0.633], [10.563, 5.267, 1.818], [6.677, 2.13, 2.604], [8.997, 1.862, 8.057], [2.885, 4.158, 2.462], [6.674, 7.721, 8.315], [10.37, 5.066, 6.343], [0.281, 4.726, 4.106], [4.648, 5.097, 6.242], [4.069, 3.21, 8.879], [3.469, 5.501, 4.312], [1.802, 9.123, 4.025], [1.778, 9.367, 6.81], [7.393, 3.485, 6.231], [3.167, 0.403, 10.544], [9.784, 3.191, 2.656], [6.377, 1.778, 5.007], [3.095, 8.602, 8.625], [1.095, 7.086, 0.331], [4.237, 5.906, 8.635], [3.33, 4.896, 0.257], [7.562, 5.826, 6.494], [6.615, 1.436, 7.348], [5.47, 6.562, 2.52], [0.531, 1.214, 6.762], [10.588, 7.769, 2.659], [3.07, 7.317, 6.647], [5.803, 4.92, 4.171], [8.326, 4.308, 0.296], [2.255, 6.457, 2.581], [7.108, 2.261, 9.79], [0.439, 3.483, 8.351], [9.168, 0.15, 1.413], [0.616, 1.107, 9.407], [9.871, 9.196, 4.749], [6.729, 7.668, 0.789], [4.705, 8.596, 1.693], [2.897, 0.979, 7.688], [1.147, 0.647, 2.969], [2.44, 0.62, 5.023]], "Si": [[0.643, 4.975, 7.696], [4.353, 4.599, 9.62], [4.62, 9.617, 2.951], [3.536, 5.838, 7.169], [0.028, 7.409, 9.75], [1.919, 0.389, 6.504], [0.841, 6.653, 1.844], [7.233, 3.889, 9.808], [10.591, 1.917, 8.12], [7.654, 1.22, 8.679], [0.468, 8.277, 4.16], [7.1, 7.347, 6.781]], "Zn": [[9.99, 1.257, 2.921], [5.014, 8.677, 8.546], [9.827, 10.417, 10.303], [7.993, 3.52, 2.033], [1.954, 9.981, 9.363], [2.512, 2.233, 9.352], [2.334, 1.206, 1.608], [7.603, 8.543, 9.817], [4.768, 0.729, 7.573], [8.27, 9.727, 2.635], [8.138, 6.193, 0.951]]}}, "run_times": ["melt and quench on the learned potential PET-MAD-S 1.6 (with VASP's single points, to correct its pressure), 6 runs (97 to 100 atoms): 10,040 to 10,697 s each on 4 vCPUs (AMD EPYC).", "r²SCAN+rVV10 relaxation in VASP, 6 runs (97 to 100 atoms): 434 to 1,810 s each on 16 vCPUs (AMD EPYC, Intel Xeon).", "r²SCAN response to a field in VASP, 4 runs (97 to 100 atoms): 1,253 to 1,657 s each on 16 vCPUs (AMD EPYC).", "r²SCAN response to a field in VASP (again, by damped steps, as the Born charges had missed their sum rule) (100 atoms): 1,908 s on 16 vCPUs (AMD EPYC).", "r²SCAN+rVV10 force constants in VASP, 4 runs (97 to 100 atoms): 916 to 1,217 s each on 16 vCPUs (AMD EPYC, Intel Xeon).", "r²SCAN+rVV10 elastic constants in VASP, 6 runs (97 to 100 atoms): 1,823 to 2,943 s each on 16 vCPUs (AMD EPYC).", "HSE06 levels in VASP, 4 runs (97 to 100 atoms): 165 to 294 s each on 16 vCPUs (AMD EPYC).", "r²SCAN optical spectrum in VASP, 4 runs (97 to 100 atoms): 730 to 1,211 s each on 16 vCPUs (AMD EPYC)."]}